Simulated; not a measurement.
{"formula": "RbCeAgSe3", "space_group": "Cmcm", "property": "refractive index and optical absorption", "method": {"name": "r²SCAN+rVV10 by independent particles, moved to HSE06's gap, without excitons, local fields, phonons or spin–orbit coupling", "program": "dft", "known_error": "In our tests on 54 crystals with direct gaps over 1.2 eV, it missed the refractive index measured below the gap by 3% on average, while Abbe numbers were about a quarter too high, and absorption near the edge was often only half the measured."}, "notes": ["The onsets share the error of HSE06's gap. In our three tests on gaps that end in an empty f level, HSE06 without spin–orbit coupling lay 0 to 1.1 eV above the measured optical gap.", "The remaining notes are on the crystal's structure and ground state.", "r²SCAN leaves the 4f electron of trivalent Ce at the Fermi level, which can make an insulator a metal. A partly filled 4f shell has several states in r²SCAN, and a calculation can end in one that is up to 0.1 eV per atom above the lowest.", "r²SCAN+rVV10 puts Cu's and Ag's filled d levels too high, so such a compound's gap is typically 0.6 to 1.1 eV too narrow, and can close."], "caution": "Some of these results are doubtful; see the notes after them.", "structure": {"cell": {"a": 4.269, "b": 14.752, "c": 10.89}, "sites": [["Rb", "4c", 0, 0.2537, 0.25], ["Ag", "4c", 0, 0.5404, 0.25], ["Ce", "4a", 0, 0, 0], ["Se", "4c", 0, 0.9344, 0.25], ["Se", "8f", 0, 0.3725, 0.5432]], "relaxed_in": "r²SCAN+rVV10", "starting_structure": "a guess, made by putting other elements into another crystal's structure, and relaxing or resizing it with learned potentials"}, "values": {"refractive_index_at_long_wavelengths": 2.61, "electronic_permittivity": 6.82, "refractive_index_at_589_nm": 3.45, "refractive_index_at_589_nm_by_polarisation": {"along a": 3.69, "along b": 2.75, "along c": 3.84}, "birefringence_at_long_wavelengths": 0.366, "birefringence_at_589_nm": 1.085, "abbe_number": null, "onset_of_direct_absorption_at_1_per_μm_eV": 1.88, "onset_above_band_gap_eV": 0.3, "onset_of_direct_absorption_at_10_per_μm_eV": 2.09, "direct_absorption_at_589_nm_per_μm": 12, "efficiency_of_an_ideal_solar_cell_0.5_μm_thick_by_direct_absorption_percent": 20.7}, "ground_state": {"method": "r²SCAN+rVV10", "program": "dft", "energy_above_hull_meV_per_atom": 0, "magnetic_order": "none"}, "notes_on_the_results": {"notes": ["Every transition is moved up by 0.90 eV, which makes the least direct gap 1.78 eV, as in HSE06. The band gap in HSE06 is 1.58 eV, and without phonons nothing is absorbed between the two.", "The transition across r²SCAN+rVV10's least direct gap, at Γ, is forbidden or nearly so: its Kane energy 2|p|²/m is under 0.01 eV. The first transition at that point whose mean Kane energy is 1 eV or more lies 2.38 eV higher.", "Some polarisation reaches 1 per μm at 1.85 eV, and at 2.01 eV all of them do, a spread of 0.15 eV. By axis, it is first reached at 1.92 eV along a, 2.01 eV along b and 1.85 eV along c.", "Up to 9 eV, the mean ε₂, smoothed by 0.1 eV, has 5 peaks, of which the lowest in energy and the most prominent are 6.2 at 2.5 eV, 6.3 at 5.0 eV, 5.6 at 6.2 eV and 5.9 at 8.5 eV.", "Light of 589 nm lies above the direct gap, so the index there is the real part of a complex one, which we haven't tested and which can change fast with the wavelength. The mean index doesn't rise from 656 nm to 486, where it is 3.22 and 2.77, so it has no Abbe number.", "Sunlight (AM1.5G) offers 26.2 mA/cm² above the band gap of 1.58 eV, of which a film 500 nm thick on a mirror, with no reflection at its front, absorbs 17.7 by direct transitions. With only the radiative loss of a perfect absorber with that gap, a film's efficiency would be 20.7%. That is as uncertain as the absorption near the edge.", "The shift exceeds the gap that it corrects, so the strength of the absorption near the edge is uncertain. r²SCAN+rVV10 misplaces the f levels of Ce, so the transitions from or to them are unreliable.", "Spin–orbit coupling, which is left out, narrows the least direct gap by 0.19 eV, and may move the onsets by as much.", "The remaining notes are on the crystal's structure and ground state.", "Its Ce comes out tetravalent, with no moment, which is doubtful in a compound without N, O, F or Cl: in our tests Ce was trivalent in all 30 such compounds that had a gap and a measured structure, though most of their formulas ask for that. So the real crystal, if it exists, may have moments on Ce, and then a narrower gap or none, whatever the method's usual error."]}, "run_times": {"this_property": ["HSE06 single point with band energies (12 atoms, 81 k-points, bands at 8 k-points): 8.8 min on 16 vCPUs (Intel Xeon).", "r²SCAN+rVV10 single point with independent-particle optics (12 atoms, 120 k-points, 60-point k-mesh for the optics, 173 bands, k·p interpolation between the k-points): 3.5 min on 4 vCPUs (Intel Xeon).", "r²SCAN+rVV10 single point with independent-particle optics (12 atoms, 120 k-points, 1 k-point for the optics, 44 empty bands): 2.3 min on 4 vCPUs (Intel Xeon).", "Together these used 2.7 vCPU-hours."]}}